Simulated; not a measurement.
{"formula": "NbS2", "space_group": "P6_3/mmc", "property": "refractive index and optical absorption", "method": {"name": "r²SCAN+rVV10 by independent particles, moved to HSE06's gap, without excitons, local fields, phonons or spin–orbit coupling", "program": "dft", "known_error": "We have no test on magnets, and in our tests on 54 other crystals with direct gaps over 1.2 eV, it missed the refractive index measured below the gap by 3% on average."}, "notes": ["The onsets share the error of HSE06's gap. In our one test on a magnet of a 4d or 5d metal HSE06's gap was about 2 eV wider than the measured one, and in 44 magnetic insulators of 3d metals it missed by 0.7 eV on average.", "The remaining notes are on the crystal's structure and ground state.", "r²SCAN+rVV10 can choose the wrong magnetic order, or give one to a crystal that really has none."], "caution": "Some of these results are doubtful; see the notes after them.", "structure": {"cell": {"a": 3.34, "c": 12.139}, "sites": [["Nb", "2b", 0, 0, 0.25], ["S", "4f", "1/3", "2/3", 0.1216]], "relaxed_in": "r²SCAN+rVV10", "starting_structure": "a calculated one from the Materials Project"}, "values": {"refractive_index_at_long_wavelengths": 4.8, "electronic_permittivity": 23.1, "refractive_index_at_589_nm": 2.91, "refractive_index_at_589_nm_by_polarisation": {"across c": 3.2, "along c": 2.2}, "birefringence_at_long_wavelengths": 1.757, "birefringence_at_589_nm": 1.102, "abbe_number": null, "onset_of_direct_absorption_at_1_per_μm_eV": 0.63, "onset_above_band_gap_eV": 0.1, "onset_of_direct_absorption_at_10_per_μm_eV": 0.66, "direct_absorption_at_589_nm_per_μm": 13, "efficiency_of_an_ideal_solar_cell_0.5_μm_thick_by_direct_absorption_percent": 15.2}, "ground_state": {"method": "r²SCAN+rVV10", "program": "dft", "energy_above_hull_meV_per_atom": 0, "magnetic_order": "antiferromagnetic"}, "notes_on_the_results": {"notes": ["Every transition is moved up by 0.35 eV, which makes the least direct gap 0.63 eV, as in HSE06. The band gap in HSE06 is 0.53 eV, and without phonons nothing is absorbed between the two.", "The transition across r²SCAN+rVV10's least direct gap is weak: its Kane energy 2|p|²/m is 0.42 eV, as a mean over polarisations (0.63 across c and 0.00 along c). The first transition at that point whose mean Kane energy is 1 eV or more lies 2.58 eV higher. But absorption is strong just above that gap, so the transition across the least direct gap doesn't describe the edge.", "The polarisations' onsets lie close together: their spread, from where one reaches 1 per μm to where all do, is 0.07 eV.", "Up to 8 eV, the mean ε₂, smoothed, has peaks of 34 at 0.8 eV, 3.2 at 2.1 eV, 12 at 3.5 eV and 13 at 5.3 eV.", "Light of 589 nm lies above the direct gap, so the index there is the real part of a complex one, which we haven't tested and which can change fast with the wavelength. The mean index rises by 0.4865 from 656 to 486 nm, for an Abbe number of 3.9, which doesn't count, since the crystal absorbs at or near those wavelengths.", "Sunlight (AM1.5G) offers 65.7 mA/cm² above the band gap of 0.53 eV, of which a film 500 nm thick on a mirror, with no reflection at its front, absorbs 61.3. With only the radiative loss of a perfect absorber with that gap, a film's efficiency would be 15.2%. That is as uncertain as the absorption near the edge.", "The shift exceeds the gap that it corrects, so the strength of the absorption near the edge is uncertain. Where that absorption is strong, the index is uncertain too, even at long wavelengths. In a magnet one shift for all transitions is crude, and those within an ion's own shell, which colour many such crystals, are missing. Its magnetic order, with its orbitals, has less symmetry than the given structure, and so adds to any difference between polarisations. Domains, or warmth, would average that part out. Local fields would lower the index and the absorption most for light polarised perpendicular to its layers. In our tests on four layered semiconductors, that index less the one within the layers was 0.2 to 0.6 too high, so a large birefringence may be half the real one, and a small one many times too small or of the wrong sign.", "The order of its spins splits polarisations that the given structure makes alike, so the spread of the onsets is unsure, and the birefringence may owe something to that order.", "HSE06 can hold up moments and open a false gap in a compound of a 4d or 5d metal that is really a metal, as many ruthenates and molybdates are.", "The remaining notes are on the crystal's structure and ground state.", "In its magnetic order, a distortion shifts atoms by up to 0.02 Å, which is averaged out in the structure that is given.", "Calculated moments can open a gap as narrow as this crystal's in one that is really a metal, as r²SCAN's do in TaSe₂, though a real gap may also be wider."]}, "run_times": {"this_property": ["HSE06 single point with band energies, 2 runs (24 atoms, 24 k-points, spin-polarised): 13 min (bands at 4 k-points) and 17 min (bands at 7 k-points) on 16 vCPUs (AMD EPYC).", "PBEsol+U single point (24 atoms, 6 k-points, spin-polarised): 8 s on 4 vCPUs (AMD EPYC).", "HSE06 single point (24 atoms, 24 k-points, spin-polarised): 6.4 min on 16 vCPUs (Intel Xeon).", "r²SCAN+rVV10 single point with independent-particle optics, 2 runs (24 atoms, 256 k-points, spin-polarised): 64 s (1 k-point for the optics, 69 empty bands) and 64 min (131 empty bands) on 16 vCPUs (AMD EPYC).", "Together these used 27 vCPU-hours."]}}